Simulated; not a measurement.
{"material": "amorphous Zn₇₄Al₁₈In₈ oxide", "family": "amorphous oxide semiconductors", "design": {"base": "Zn", "second": "In", "second_percent": 8, "third": "Al", "third_percent": 18, "fourth": null, "fourth_percent": 0}, "nominal_atomic_percent": {"Al": 8.45, "In": 3.76, "O": 53.05, "Zn": 34.74}, "method": "One cell of this glass, which learned potentials quenched from the melt and DFT then relaxed. One cell's values scatter about the glass's. Springs kept the hot anions from pairing. So fast a quench leaves more disorder than a real glass has, and the composition may really crystallise or unmix. VASP then calculated the cells in r²SCAN+rVV10 at one k-point, without spin. A cell counts as relaxed if no force is over 0.15 eV/Å. A learned potential proposes how the ions follow a strain or a field, and directions in which it slides are pinned. That can leave one cell's modulus a fifth too high. The moduli are Voigt's averages, an upper bound. Neighbours are counted within 1.32 times the cation's usual distance to its three nearest anions, and their means are over the cations. The mean bond length averages each kind of bond's median. The formation energy is from the elements' crystals and molecules, whose runs had their own cutoff and k-meshes, with no correction. The electrons' responses are plain r²SCAN's. The spectrum is of independent electrons on a finer mesh, with the empty bands raised by HSE06's shift. Tauc's line is fitted where α is 30,000 to 200,000 per cm, and no gap is given where it ends well below the cells' lowest transitions. The index is at 633 nm, from ε∞ in a finite field, with that spectrum's dispersion.", "check_against_measurements": {"summary": "Against measurements on dense films and bulk glasses of oxides and oxynitrides, this method's mean error, and its root-mean-square error in a change, were: density 1% low and 5% (45 cases); Young's modulus 18% low and 21% (29 cases); index 1% high and 3% (34 cases); dielectric constant κ 3% low and 37% (76 cases); Tauc gap 13% low and 23% (31 cases, and 1 with no value). Over amorphous materials of all sorts, they were 1% high and 2% for 50 bond lengths, and 1% high and 13% for 53 coordination numbers. No formation energy or thermal conductivity was compared.", "properties": {"density": {"bar": "met", "least_change_taken_as_resolved": "12%"}, "Young's modulus": {"bar": "missed, with an error in a change of 21% (23% among films), against a bar of 11% and 64% for predicting no change", "least_change_taken_as_resolved": "26%"}, "refractive index": {"bar": "missed, with an error in a change of 4.1% among films, against a bar of 3.5% and 19% for predicting no change", "least_change_taken_as_resolved": "7%"}, "dielectric constant κ": {"bar": "missed, with an error in a change of 37% (45% among films), against a bar of 15% and 90% for predicting no change", "least_change_taken_as_resolved": "57%"}, "mean bond length": {"bar": "missed, with an error in a change of 2.7% among films, against a bar of 2% and 22% for predicting no change", "least_change_taken_as_resolved": "4%"}, "mean coordination number": {"bar": "missed, with an error in a change of 13% (15% among films), against a bar of 10% and 69% for predicting no change", "least_change_taken_as_resolved": "17%"}}}, "atoms_in_the_cell": {"Al": 8, "In": 4, "O": 52, "Zn": 34}, "density_g_per_cm3": 4.994, "youngs_modulus_gpa": 85.439, "mean_coordination": 4.196, "mean_bond_length_angstrom": 1.96, "formation_energy_ev_per_atom": -1.881, "bulk_modulus_gpa": 87.61, "shear_modulus_gpa": 31.941, "failures": [], "structure_from_the_learned_potential": {"cubic_cell_side_angstrom": 10.809, "positions_angstrom": {"Al": [[1.357, 4.289, 1.93], [2.187, 0.95, 9.132], [0.066, 0.42, 3.212], [2.484, 10.112, 3.942], [6.67, 9.694, 7.479], [7.231, 3.508, 3.502], [6.85, 3.387, 7.969], [10.175, 3.678, 4.094]], "In": [[3.408, 7.404, 5.337], [8.404, 8.715, 2.764], [5.462, 0.961, 9.332], [2.619, 1.186, 1.551]], "O": [[0.68, 1.854, 8.893], [0.782, 9.783, 4.254], [6.607, 6.821, 9.749], [0.972, 8.481, 10.288], [3.626, 9.621, 5.199], [8.909, 5.949, 7.589], [7.077, 8.078, 7.022], [1.99, 0.978, 3.575], [7.782, 3.696, 1.847], [3.376, 5.383, 6.099], [6.435, 0.915, 0.355], [5.911, 1.972, 7.478], [9.225, 8.006, 4.673], [5.036, 7.525, 3.918], [0.145, 4.257, 5.587], [10.379, 8.702, 7.232], [3.638, 1.909, 8.904], [2.776, 7.853, 7.377], [4.44, 1.928, 2.204], [9.54, 6.03, 10.741], [10.33, 1.983, 3.862], [7.513, 10.747, 8.611], [8.54, 3.078, 7.642], [1.064, 5.135, 8.394], [2.732, 0.153, 10.581], [6.332, 9.71, 2.778], [4.174, 8.108, 0.435], [1.943, 10.518, 7.876], [9.214, 10.519, 3.458], [1.922, 2.257, 6.412], [3.064, 9.7, 2.342], [4.891, 5.256, 1.306], [6.967, 1.792, 3.908], [8.513, 4.04, 4.56], [4.077, 6.057, 9.37], [6.487, 3.514, 9.692], [1.769, 6.885, 4.257], [0.376, 0.338, 1.444], [6.279, 4.772, 7.059], [2.475, 4.021, 3.32], [5.81, 4.517, 3.788], [9.029, 1.602, 10.268], [9.63, 0.639, 6.383], [10.576, 4.609, 2.657], [7.666, 6.806, 2.048], [5.082, 9.681, 8.417], [1.415, 2.832, 0.955], [8.592, 9.147, 0.531], [4.394, 2.639, 5.336], [10.43, 8.017, 2.052], [6.419, 10.432, 5.894], [1.751, 5.708, 1.016]], "Zn": [[2.542, 9.157, 0.42], [10.179, 5.671, 8.99], [5.956, 6.196, 2.71], [9.042, 4.467, 6.396], [5.631, 5.117, 10.271], [5.063, 4.533, 5.593], [3.537, 9.673, 7.195], [8.02, 10.713, 10.534], [8.951, 5.271, 1.722], [7.579, 2.676, 0.257], [3.422, 6.246, 0.428], [0.933, 3.511, 7.499], [5.803, 9.186, 4.641], [3.809, 2.44, 7.131], [8.955, 1.285, 8.189], [4.763, 8.709, 2.166], [4.943, 7.892, 9.445], [4.372, 3.806, 2.513], [8.028, 7.342, 0.071], [2.771, 5.94, 7.992], [2.591, 2.482, 4.567], [1.753, 5.104, 4.93], [6.949, 6.365, 7.889], [10.537, 9.498, 0.714], [10.072, 9.659, 5.58], [0.361, 6.91, 0.635], [1.088, 8.645, 8.299], [8.663, 1.132, 4.685], [5.873, 1.412, 5.534], [0.211, 7.777, 3.844], [8.971, 7.585, 6.562], [10.796, 1.921, 0.049], [0.652, 0.856, 6.882], [6.001, 0.79, 2.31]]}}, "structure_relaxed_by_dft": {"cubic_cell_side_angstrom": 10.744, "positions_angstrom": {"Al": [[1.354, 4.317, 1.928], [2.054, 1.044, 9.031], [0.087, 0.44, 3.181], [2.494, 10.073, 3.94], [6.705, 9.659, 7.454], [7.174, 3.465, 3.479], [6.735, 3.197, 8.001], [10.097, 3.673, 4.084]], "In": [[3.427, 7.392, 5.353], [8.366, 8.683, 2.685], [5.012, 1.01, 9.518], [2.597, 1.2, 1.53]], "O": [[0.485, 1.826, 8.802], [0.78, 9.759, 4.259], [6.577, 6.8, 9.638], [1.014, 8.504, 10.219], [3.64, 9.604, 5.197], [8.737, 5.861, 7.512], [6.838, 7.989, 6.84], [1.999, 0.999, 3.57], [7.732, 3.675, 1.838], [3.357, 5.355, 6.084], [6.309, 0.816, 0.348], [5.747, 1.772, 7.608], [9.133, 8.007, 4.624], [5.034, 7.459, 3.933], [0.099, 4.243, 5.595], [10.372, 8.371, 7.177], [3.381, 2.2, 8.907], [2.866, 7.849, 7.393], [4.43, 1.932, 2.123], [9.5, 5.995, 10.639], [10.276, 1.988, 3.835], [7.878, 10.412, 8.467], [8.408, 2.908, 7.595], [1.045, 5.13, 8.348], [2.897, 0.234, 10.401], [6.336, 9.624, 2.829], [4.206, 8.114, 0.442], [1.931, 10.522, 7.783], [9.167, 10.51, 3.239], [1.933, 2.326, 6.358], [3.072, 9.684, 2.326], [4.874, 5.26, 1.296], [6.917, 1.762, 3.895], [8.434, 4.043, 4.527], [4.074, 6.05, 9.32], [6.36, 3.434, 9.703], [1.774, 6.884, 4.293], [0.5, 0.345, 1.411], [6.171, 4.587, 7.075], [2.47, 4.04, 3.307], [5.764, 4.483, 3.757], [8.937, 1.556, 10.318], [9.656, 0.564, 6.264], [10.514, 4.621, 2.659], [7.637, 6.772, 2.008], [5.126, 9.719, 8.419], [1.4, 2.863, 0.94], [8.547, 9.091, 0.503], [4.414, 2.595, 5.323], [10.404, 8.0, 2.022], [6.567, 10.388, 5.842], [1.759, 5.734, 1.033]], "Zn": [[2.577, 9.161, 0.408], [10.088, 5.728, 8.845], [5.955, 6.158, 2.701], [8.877, 4.328, 6.39], [5.613, 5.105, 10.21], [5.029, 4.511, 5.538], [3.581, 9.691, 7.183], [7.863, 10.597, 10.379], [8.901, 5.247, 1.685], [7.477, 2.6, 0.298], [3.421, 6.27, 0.433], [0.851, 3.494, 7.47], [5.976, 8.988, 4.722], [3.8, 2.54, 7.127], [9.101, 1.202, 8.193], [4.768, 8.666, 2.2], [4.933, 7.896, 9.367], [4.341, 3.809, 2.467], [7.998, 7.307, 0.011], [2.76, 5.897, 7.973], [2.632, 2.508, 4.525], [1.708, 5.101, 4.958], [6.782, 6.266, 7.784], [10.458, 9.491, 0.683], [10.08, 9.499, 5.653], [0.364, 6.902, 0.587], [1.135, 8.593, 8.24], [8.592, 1.005, 4.627], [5.826, 1.346, 5.557], [0.218, 7.738, 3.808], [8.804, 7.467, 6.459], [10.659, 1.978, 0.137], [0.739, 0.868, 6.585], [5.973, 0.754, 2.343]]}}, "run_times": ["melt and quench on the learned potential PET-MAD-S 1.6 (with VASP's single points, to correct its pressure), 6 runs (98 to 100 atoms): 1,926 to 5,308 s each on 16 vCPUs (AMD EPYC, Intel Xeon).", "r²SCAN+rVV10 relaxation in VASP, 6 runs (98 to 100 atoms): 861 to 3,017 s each on 16 vCPUs (AMD EPYC).", "r²SCAN response to a field in VASP, 4 runs (98 to 100 atoms): 2,845 to 4,601 s each on 16 vCPUs (AMD EPYC).", "r²SCAN response to a field in VASP (again, by damped steps, as the Born charges had missed their sum rule), 2 runs (98 atoms): 4,104 to 4,335 s each on 16 vCPUs (AMD EPYC).", "r²SCAN+rVV10 force constants in VASP, 4 runs (98 to 100 atoms): 1,632 to 2,601 s each on 16 vCPUs (AMD EPYC, Intel Xeon).", "r²SCAN+rVV10 elastic constants in VASP, 6 runs (98 to 100 atoms): 2,832 to 9,424 s each on 16 vCPUs (AMD EPYC, Intel Xeon).", "HSE06 levels in VASP, 4 runs (98 to 100 atoms): 317 to 398 s each on 16 vCPUs (AMD EPYC).", "r²SCAN optical spectrum in VASP, 4 runs (98 to 100 atoms): 1,274 to 2,624 s each on 16 vCPUs (AMD EPYC, Intel Xeon)."]}